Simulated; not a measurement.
{"material": "VCoSi on AlAs(001)", "family": "metallic compounds on III–V and II–VI semiconductors", "design": {"semiconductor": "AlAs", "face": "(001)", "contact": "VCoSi"}, "name": "VCoSi on AlAs(001)", "semiconductor": "AlAs", "semiconductor_face": "(001)", "contact": "VCoSi", "contact_structure": "relaxed from COD 8102916", "contact_space_group": "Pnma", "spin": "none, so any magnetic order is left out", "terminating_element": null, "segregated_element": null, "method": "Periodic cells of alternating semiconductor and contact, each with two interfaces and its own orientation of the contact, which takes the strain. The learned potential PET-MAD chose each cell's endings and arrangement. Our DFT code then relaxed all but the semiconductor's middle in r²SCAN (PAW, 480 eV). A barrier joins r²SCAN's Fermi level to the bulk's HSE06 band edges through the electrostatic potential in that middle, with spin–orbit coupling in the valence edge. It and the interface energy are means of the cell's two interfaces. The interface energy is against the bulk semiconductor and the strained contact, whose strain energy is the learned potential's, at the chemical potentials given, which are in the middle of any range that is left free, and against the pure element for any added atoms. That with no reservoir has each cell at the potentials that favour it least, of those that the two crystals allow. A relaxation has settled once its forces are under 0.12 eV/Å and the next step promises under 0.03 eV, or once they are under 0.35 eV/Å and two steps have gained under 0.03 eV.", "check_against_measurements": {"summary": "This method failed its comparison with measurements on such contacts. Against 47 published barriers of cleanly laid contacts on III–V crystals, nearly all pure metals and two on an antimony-covered face, it was 0.30 eV off (root mean square), and 0.19 eV too low on average. The difference between two contacts on one crystal was 0.22 eV off, which is worse than the 0.17 eV of predicting none, though the difference between two semiconductors under one metal did beat that. These compounds, the ordered alloys and interface energies are unchecked. So these values are this method's, and aren't known to be a real contact's.", "properties": {}}, "notes": ["with one cell, the barrier is that of the arrangement found, and another search could give a different one", "arsenic's chemical potential is against its layers as r²SCAN relaxed them, which lie much further apart than in grey arsenic", "every interface is clean and at 0 K; the search lets the outer 3 to 4 Å of each crystal mix, which for a reactive metal can take up most or all of the contact, as that may be only 11 Å thick", "the search is short and can miss the lowest arrangement, and the barriers have no image lowering or band bending", "the k-mesh is shifted to leave out the zone's centre, so states at a band's very edge aren't sampled; a negative barrier means that the Fermi level lies in the band, and its size is rough", "VASP supplied the band edges' small steps from the k-mesh to the true extrema, and the spin–orbit shift"], "electron_barrier_eV": 1.07, "hole_barrier_eV": 0.92, "hse06_band_gap_eV": 1.99, "interface_energy_J_per_m2": 1.89, "interface_energy_with_no_reservoir_J_per_m2": 2.26, "values_are": "means over the cells", "cells_without_a_result": 0, "barrier_standard_error_eV": 0.18, "barrier_standard_error_is": "from the difference between a cell's two interfaces", "chemical_potentials_against_the_elements_eV": {"Al": -0.63, "As": -0.63, "V": -0.55, "Co": -0.55, "Si": -0.55}, "cells": [{"contact_face": "(011)", "contact_strains_percent": [5.2, 1.6], "area_angstrom2": 96.7, "formula": "Al48As47Co37Si35V32", "electron_barrier_eV": 1.07, "hole_barrier_eV": 0.92, "interface_energy_J_per_m2": 1.89, "rough_electron_barriers_at_the_semiconductors_upper_and_lower_faces_from_the_field_in_its_middle_eV": [0.89, 1.25], "k_mesh": [4, 2, 1], "largest_force_eV_per_angstrom": 0.057, "relaxation_settled": true, "thickest_mixed_layer_angstrom": 0.0, "contact_atoms": 104, "contact_atoms_over_3.6_angstrom_from_the_semiconductors": 60, "structure_from_the_learned_potential": {"lattice_angstrom": [[8.028, 0.0, 0.0], [0.0, 12.041, 0.0], [2.284, 2.877, 35.407]], "species": ["Co", "Co", "Co", "Co", "Si", "Si", "Si", "Si", "Si", "Si", "Si", "Si", "Co", "Co", "Co", "Co", "V", "V", "V", "V", "V", "V", "V", "V", "Co", "Co", "Co", "Co", "Si", "Si", "Si", "As", "As", "As", "As", "As", "Al", "Al", "Al", "Al", "Al", "Al", "As", "As", "As", "As", "As", "As", "Al", "Al", "Al", "Al", "Al", "Al", "As", "As", "As", "As", "As", "As", "Al", "Al", "Al", "Al", "Al", "Al", "As", "As", "As", "As", "As", "As", "Al", "Al", "Al", "Al", "Al", "Al", "As", "As", "As", "As", "As", "As", "Al", "Al", "Al", "Al", "Al", "Al", "As", "As", "As", "As", "As", "As", "Al", "Al", "Al", "Al", "Al", "Al", "As", "As", "As", "As", "As", "As", "Al", "Al", "Al", "Al", "Al", "Al", "As", "As", "As", "As", "As", "As", "Al", "Al", "Al", "Al", "Al", "Al", "Co", "Co", "Co", "Co", "Co", "Si", "Si", "Si", "Si", "Si", "Si", "Co", "Co", "Si", "Co", "Si", "Co", "V", "V", "V", "V", "V", "V", "V", "V", "Co", "Co", "Co", "Co", "Si", "Si", "Si", "Si", "Si", "Si", "Si", "Si", "Co", "Co", "Co", "Co", "V", "V", "V", "V", "V", "V", "V", "V", "Co", "Co", "Co", "Co", "Si", "Si", "Si", "Si", "Si", "Si", "Si", "Si", "Co", "Co", "Co", "Co", "V", "V", "V", "V", "V", "V", "V", "V"], "cartesian_positions_angstrom": [[0.336, 10.409, -15.312], [4.345, 5.658, -15.304], [0.338, 4.392, -15.296], [4.358, 11.668, -15.293], [3.955, 1.868, -15.161], [7.982, 2.147, -15.16], [3.944, 7.904, -15.171], [7.957, 8.17, -15.17], [2.361, 10.943, -14.39], [6.366, 5.12, -14.386], [6.365, 11.115, -14.391], [2.336, 4.947, -14.385], [5.991, 7.374, -14.285], [1.977, 8.696, -14.283], [6.018, 1.344, -14.251], [2.003, 2.675, -14.228], [4.413, 3.66, -13.515], [0.432, 0.365, -13.507], [0.413, 6.435, -13.465], [4.435, 9.639, -13.461], [7.621, 3.392, -13.039], [3.572, 0.653, -13.023], [3.571, 6.677, -13.03], [7.591, 9.394, -13.024], [5.982, 11.672, -12.327], [1.964, 4.385, -12.309], [1.949, 10.332, -12.287], [5.965, 5.737, -12.282], [5.783, 7.923, -12.153], [1.766, 8.141, -12.151], [1.654, 2.093, -12.094], [5.741, 1.992, -12.053], [3.962, 10.943, -11.303], [0.052, 11.231, -11.295], [4.058, 4.859, -11.295], [7.981, 5.126, -11.3], [6.07, 10.02, -10.286], [2.056, 6.018, -10.236], [1.973, 10.185, -9.894], [5.988, 5.876, -9.888], [2.652, 2.058, -9.773], [5.268, 1.936, -9.605], [5.996, 8.04, -8.682], [1.977, 8.024, -8.679], [2.045, 4.121, -8.507], [6.011, 11.905, -8.507], [1.997, 0.07, -8.411], [6.052, 3.95, -8.402], [3.994, 8.035, -7.178], [8.005, 8.025, -7.172], [7.986, 0.017, -7.083], [0.07, 3.999, -7.082], [4.034, 11.999, -7.059], [4.005, 4.046, -7.051], [4.016, 2.001, -5.673], [4.017, 6.07, -5.682], [4.008, 9.987, -5.675], [8.029, 2.007, -5.658], [8.026, 6.041, -5.704], [8.027, 10.014, -5.705], [6.021, 10.034, -4.257], [6.021, 2.007, -4.257], [6.021, 6.021, -4.257], [2.007, 10.034, -4.257], [2.007, 2.007, -4.257], [2.007, 6.021, -4.257], [6.021, 0.0, -2.838], [6.021, 4.014, -2.838], [6.021, 8.028, -2.838], [2.007, 12.041, -2.838], [2.007, 4.014, -2.838], [2.007, 8.028, -2.838], [0.0, 8.028, -1.419], [0.0, 0.0, -1.419], [0.0, 4.014, -1.419], [4.014, 8.028, -1.419], [4.014, 0.0, -1.419], [4.014, 4.014, -1.419], [0.0, 10.034, 0.0], [0.0, 2.007, 0.0], [0.0, 6.021, 0.0], [4.014, 10.034, 0.0], [4.014, 2.007, 0.0], [4.014, 6.021, 0.0], [2.007, 6.021, 1.419], [2.007, 10.034, 1.419], [2.007, 2.007, 1.419], [6.021, 6.021, 1.419], [6.021, 10.034, 1.419], [6.021, 2.007, 1.419], [2.007, 8.028, 2.838], [2.007, 0.0, 2.838], [2.007, 4.014, 2.838], [6.021, 8.028, 2.838], [6.021, 0.0, 2.838], [6.021, 4.014, 2.838], [4.014, 4.014, 4.257], [4.014, 8.028, 4.257], [4.014, 0.0, 4.257], [8.028, 4.014, 4.257], [8.028, 8.028, 4.257], [8.028, 0.0, 4.257], [3.974, 6.03, 5.755], [4.032, 10.03, 5.713], [4.026, 2.009, 5.604], [8.077, 6.022, 5.744], [7.984, 10.025, 5.728], [8.05, 2.005, 5.605], [2.026, 1.902, 6.972], [6.04, 2.114, 6.953], [6.033, 6.167, 7.098], [1.999, 9.813, 7.091], [5.994, 10.238, 7.231], [2.01, 5.848, 7.316], [2.015, 11.913, 8.321], [6.023, 4.094, 8.349], [6.045, 0.334, 8.568], [2.041, 3.669, 8.63], [5.971, 8.203, 8.654], [1.854, 7.882, 8.731], [0.161, 0.65, 9.761], [3.875, 8.898, 9.811], [4.179, 3.264, 9.812], [3.24, 0.189, 10.366], [7.216, 3.66, 10.402], [7.26, 9.422, 10.433], [3.079, 6.37, 10.676], [5.482, 1.188, 10.802], [1.462, 2.677, 10.83], [1.567, 8.518, 10.96], [5.635, 7.456, 10.971], [5.115, 5.299, 11.132], [1.273, 4.942, 11.124], [1.246, 10.685, 11.182], [5.27, 11.019, 11.172], [7.746, 7.603, 11.896], [7.581, 1.749, 11.893], [3.311, 10.259, 11.914], [7.31, 11.516, 11.908], [3.562, 2.041, 11.898], [7.216, 5.469, 12.008], [3.664, 8.014, 12.034], [3.276, 4.265, 12.035], [5.705, 3.254, 12.758], [1.731, 0.536, 12.774], [5.838, 9.203, 12.88], [1.783, 6.55, 12.915], [0.821, 3.539, 13.266], [4.822, 0.24, 13.296], [0.78, 9.512, 13.354], [4.794, 6.241, 13.403], [7.325, 1.239, 14.011], [3.313, 2.536, 14.022], [7.323, 7.235, 14.052], [3.31, 8.555, 14.096], [2.921, 10.792, 14.116], [6.946, 11.054, 14.132], [6.936, 4.99, 14.16], [2.909, 4.745, 14.203], [1.341, 1.758, 14.924], [1.313, 7.768, 15.002], [5.354, 2.019, 14.926], [5.358, 8.034, 14.985], [4.949, 10.288, 15.071], [4.942, 4.25, 15.092], [0.928, 11.556, 15.066], [0.918, 5.515, 15.101], [3.458, 0.546, 15.791], [3.456, 6.562, 15.827], [7.473, 3.207, 15.814], [7.462, 9.257, 15.82], [6.464, 0.206, 16.314], [6.466, 6.211, 16.337], [2.447, 9.595, 16.327], [2.447, 3.554, 16.35], [4.981, 2.511, 17.059], [4.975, 8.543, 17.085], [0.962, 1.247, 17.052], [0.958, 7.258, 17.103], [4.563, 10.793, 17.203], [4.563, 4.76, 17.221], [0.548, 11.047, 17.202], [0.547, 5.006, 17.229], [2.996, 1.745, 17.962], [2.996, 7.779, 17.976], [7.012, 2.005, 17.97], [7.0, 8.025, 17.976], [6.591, 10.275, 18.113], [6.589, 4.244, 18.124], [2.573, 11.55, 18.111], [2.577, 5.531, 18.126], [5.11, 0.551, 18.848], [5.106, 6.562, 18.876], [1.1, 3.21, 18.874], [1.088, 9.234, 18.852], [0.089, 0.194, 19.355], [0.084, 6.217, 19.376], [4.1, 9.591, 19.361], [4.101, 3.551, 19.364]]}, "structure_relaxed_in_r2scan": {"lattice_angstrom": [[8.028, 0.0, 0.0], [0.0, 12.041, 0.0], [2.27, 2.88, 35.425]], "species": ["Co", "Co", "Co", "Co", "Si", "Si", "Si", "Si", "Si", "Si", "Si", "Si", "Co", "Co", "Co", "Co", "V", "V", "V", "V", "V", "V", "V", "V", "Co", "Co", "Co", "Co", "Si", "Si", "Si", "As", "As", "As", "As", "As", "Al", "Al", "Al", "Al", "Al", "Al", "As", "As", "As", "As", "As", "As", "Al", "Al", "Al", "Al", "Al", "Al", "As", "As", "As", "As", "As", "As", "Al", "Al", "Al", "Al", "Al", "Al", "As", "As", "As", "As", "As", "As", "Al", "Al", "Al", "Al", "Al", "Al", "As", "As", "As", "As", "As", "As", "Al", "Al", "Al", "Al", "Al", "Al", "As", "As", "As", "As", "As", "As", "Al", "Al", "Al", "Al", "Al", "Al", "As", "As", "As", "As", "As", "As", "Al", "Al", "Al", "Al", "Al", "Al", "As", "As", "As", "As", "As", "As", "Al", "Al", "Al", "Al", "Al", "Al", "Co", "Co", "Co", "Co", "Co", "Si", "Si", "Si", "Si", "Si", "Si", "Co", "Co", "Si", "Co", "Si", "Co", "V", "V", "V", "V", "V", "V", "V", "V", "Co", "Co", "Co", "Co", "Si", "Si", "Si", "Si", "Si", "Si", "Si", "Si", "Co", "Co", "Co", "Co", "V", "V", "V", "V", "V", "V", "V", "V", "Co", "Co", "Co", "Co", "Si", "Si", "Si", "Si", "Si", "Si", "Si", "Si", "Co", "Co", "Co", "Co", "V", "V", "V", "V", "V", "V", "V", "V"], "cartesian_positions_angstrom": [[0.325, 10.398, -15.324], [4.328, 5.671, -15.308], [0.318, 4.374, -15.31], [4.338, 11.692, -15.306], [3.948, 1.894, -15.188], [7.974, 2.124, -15.184], [3.954, 7.916, -15.196], [7.968, 8.158, -15.192], [2.331, 10.948, -14.401], [6.341, 5.111, -14.389], [6.349, 11.11, -14.406], [2.301, 4.963, -14.383], [5.999, 7.378, -14.274], [1.986, 8.691, -14.275], [5.996, 1.353, -14.247], [1.983, 2.669, -14.225], [4.368, 3.654, -13.502], [0.404, 0.372, -13.489], [0.384, 6.445, -13.459], [4.414, 9.64, -13.488], [7.668, 3.393, -13.057], [3.614, 0.633, -13.049], [3.625, 6.693, -13.04], [7.638, 9.391, -13.034], [5.999, 11.689, -12.345], [1.971, 4.342, -12.313], [1.959, 10.319, -12.292], [5.966, 5.764, -12.284], [5.778, 7.954, -12.139], [1.759, 8.125, -12.139], [1.633, 2.042, -12.091], [5.717, 2.031, -12.064], [3.984, 10.94, -11.327], [0.059, 11.239, -11.294], [4.056, 4.862, -11.301], [7.989, 5.126, -11.312], [6.09, 10.028, -10.277], [2.06, 6.015, -10.23], [1.99, 10.157, -9.897], [6.0, 5.911, -9.893], [2.674, 2.063, -9.788], [5.286, 1.955, -9.6], [6.012, 8.056, -8.662], [1.993, 8.011, -8.664], [2.024, 4.11, -8.511], [6.009, 11.914, -8.505], [2.002, 0.064, -8.432], [6.051, 3.976, -8.409], [4.005, 8.033, -7.171], [8.02, 8.028, -7.163], [7.994, 0.02, -7.088], [0.058, 4.004, -7.07], [4.029, 11.998, -7.057], [3.997, 4.048, -7.059], [4.016, 2.004, -5.668], [4.016, 6.065, -5.676], [4.006, 9.99, -5.67], [8.029, 2.006, -5.652], [8.027, 6.042, -5.692], [8.029, 10.022, -5.699], [6.021, 10.034, -4.257], [6.021, 2.007, -4.257], [6.021, 6.021, -4.257], [2.007, 10.034, -4.257], [2.007, 2.007, -4.257], [2.007, 6.021, -4.257], [6.021, 0.0, -2.838], [6.021, 4.014, -2.838], [6.021, 8.028, -2.838], [2.007, 12.041, -2.838], [2.007, 4.014, -2.838], [2.007, 8.028, -2.838], [0.0, 8.028, -1.419], [0.0, 0.0, -1.419], [0.0, 4.014, -1.419], [4.014, 8.028, -1.419], [4.014, 0.0, -1.419], [4.014, 4.014, -1.419], [0.0, 10.034, 0.0], [0.0, 2.007, 0.0], [0.0, 6.021, 0.0], [4.014, 10.034, 0.0], [4.014, 2.007, 0.0], [4.014, 6.021, 0.0], [2.007, 6.021, 1.419], [2.007, 10.034, 1.419], [2.007, 2.007, 1.419], [6.021, 6.021, 1.419], [6.021, 10.034, 1.419], [6.021, 2.007, 1.419], [2.007, 8.028, 2.838], [2.007, 0.0, 2.838], [2.007, 4.014, 2.838], [6.021, 8.028, 2.838], [6.021, 0.0, 2.838], [6.021, 4.014, 2.838], [4.014, 4.014, 4.257], [4.014, 8.028, 4.257], [4.014, 0.0, 4.257], [8.028, 4.014, 4.257], [8.028, 8.028, 4.257], [8.028, 0.0, 4.257], [3.966, 6.028, 5.757], [4.043, 10.032, 5.709], [4.022, 2.009, 5.599], [8.086, 6.018, 5.737], [7.993, 10.028, 5.728], [8.033, 2.001, 5.602], [2.016, 1.878, 6.959], [6.025, 2.112, 6.966], [6.038, 6.174, 7.09], [2.016, 9.786, 7.099], [6.005, 10.242, 7.231], [2.005, 5.819, 7.325], [2.065, 11.892, 8.31], [6.039, 4.099, 8.364], [6.097, 0.333, 8.586], [2.05, 3.629, 8.595], [6.011, 8.212, 8.649], [1.845, 7.848, 8.734], [0.222, 0.675, 9.756], [3.873, 8.826, 9.76], [4.161, 3.281, 9.809], [3.231, 0.229, 10.375], [7.246, 3.671, 10.406], [7.292, 9.418, 10.448], [3.09, 6.394, 10.697], [5.477, 1.235, 10.824], [1.461, 2.666, 10.827], [1.578, 8.519, 10.988], [5.639, 7.483, 10.986], [5.134, 5.316, 11.129], [1.297, 4.948, 11.135], [1.274, 10.693, 11.178], [5.274, 11.055, 11.183], [7.762, 7.574, 11.877], [7.587, 1.767, 11.891], [3.339, 10.282, 11.906], [7.324, 11.526, 11.892], [3.566, 2.054, 11.912], [7.231, 5.452, 12.02], [3.683, 8.05, 12.02], [3.296, 4.267, 12.026], [5.703, 3.253, 12.762], [1.717, 0.556, 12.761], [5.861, 9.204, 12.877], [1.792, 6.571, 12.919], [0.809, 3.539, 13.272], [4.819, 0.248, 13.299], [0.769, 9.512, 13.319], [4.779, 6.251, 13.372], [7.319, 1.225, 13.992], [3.309, 2.541, 14.026], [7.316, 7.243, 14.042], [3.315, 8.562, 14.077], [2.903, 10.803, 14.105], [6.944, 11.053, 14.129], [6.912, 4.998, 14.167], [2.907, 4.752, 14.195], [1.324, 1.761, 14.922], [1.304, 7.792, 15.001], [5.351, 2.02, 14.931], [5.347, 8.026, 14.989], [4.936, 10.287, 15.064], [4.929, 4.248, 15.102], [0.921, 11.557, 15.065], [0.912, 5.537, 15.09], [3.436, 0.557, 15.79], [3.433, 6.57, 15.833], [7.457, 3.209, 15.806], [7.439, 9.252, 15.824], [6.467, 0.207, 16.323], [6.47, 6.211, 16.351], [2.446, 9.602, 16.329], [2.448, 3.555, 16.346], [4.967, 2.529, 17.058], [4.961, 8.563, 17.08], [0.951, 1.239, 17.045], [0.944, 7.25, 17.096], [4.554, 10.808, 17.2], [4.55, 4.778, 17.223], [0.537, 11.039, 17.202], [0.542, 5.0, 17.22], [2.984, 1.754, 17.969], [2.981, 7.79, 17.982], [7.0, 2.007, 17.976], [6.99, 8.027, 17.987], [6.58, 10.269, 18.115], [6.578, 4.241, 18.124], [2.562, 11.562, 18.111], [2.568, 5.544, 18.131], [5.1, 0.556, 18.853], [5.084, 6.58, 18.881], [1.081, 3.21, 18.872], [1.08, 9.236, 18.865], [0.086, 0.198, 19.348], [0.087, 6.217, 19.364], [4.099, 9.595, 19.353], [4.105, 3.559, 19.358]]}}], "notes_on_the_results": {"notes": ["the search could add or remove atoms at the chemical potentials given, as if from a reservoir, and the interface energy includes what that gained; had the two crystals been their only source, with pure elements left over, the same cells would give 2.26 J/m², or less if those elements reacted in turn"]}, "run_times": ["structure search with the learned potential PET-MAD, 3 runs (199 to 224 atoms): 828 to 1,396 s each on 16 vCPUs (AMD EPYC).", "r²SCAN relaxation in our DFT code (199 atoms): 244 s on 16 vCPUs (AMD EPYC).", "r²SCAN single point in our DFT code (199 atoms): 1,114 s on 16 vCPUs (AMD EPYC)."]}